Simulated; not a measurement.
{"formula": "CsTa3O6(SeO3)2", "space_group": "P-3m1", "property": "relaxed structure and ground state", "method": {"name": "vdW-DF2", "program": "VASP 6.6.1", "in_general": "The crystal is relaxed with density functional theory in VASP, a plane-wave PAW code, using vdW-DF2, a nonlocal van der Waals functional, with spin. DFT starts from a learned potential's guess (PET-MAD or PET-OMat) where that lies near the starting structure, and from the starting structure too where the guess goes far. A few collinear magnetic orders are tried wherever a moment survives, and the relaxation keeps the starting symmetry unless such an order lowers it. All this is at 0 K, for perfectly ordered crystals, without zero-point energy, spin–orbit coupling or a Hubbard U. VASP gives the energies, forces and stresses, and our own optimiser moves the atoms and the cell, with the stress corrected for the finite cutoff."}, "structure": {"cell": {"a": 5.68, "c": 10.739}, "sites": [["Cs", "1a", 0, 0, 0], ["Ta", "1b", 0, 0, 0.5], ["Ta", "2d", "1/3", "2/3", 0.2995], ["Se", "2d", "1/3", "2/3", 0.7534], ["O", "6i", 0.166, 0.834, 0.3912], ["O", "6i", 0.4943, 0.5057, 0.8277]], "relaxed_in": "vdW-DF2", "starting_structure": "a measured one from the Crystallography Open Database", "before_relaxation": {"space_group": "P-3m1", "cell": {"a": 5.515, "c": 10.571}, "sites": [["Cs", "1a", 0, 0, 0], ["Ta", "1b", 0, 0, 0.5], ["Ta", "2d", "1/3", "2/3", 0.3004], ["Se", "2d", "1/3", "2/3", 0.7527], ["O", "6i", 0.166, 0.834, 0.3913], ["O", "6i", 0.4934, 0.5066, 0.8253]]}}, "values": {"volume_Å3_per_atom": 16.67, "density_g_per_cm3": 5.68, "formation_energy_eV_per_atom": -2.391, "band_gap_eV": 2.52, "least_direct_gap_eV": 2.52, "magnetic_order": "none"}, "measured": ["Measured at an unlisted temperature: a = 5.515 Å and c = 10.571 Å (Cao et al., Inorganic Chemistry, 2015; COD 4343180). The relaxed volume is 7.8% larger. In the measured cell, the relaxed fractional coordinates put every atom within 0.03 Å of its measured place."], "notes_on_the_results": {"notes": ["Relaxed CsTa₃O₆(SeO₃)₂: space group P-3m1, 18 atoms in the primitive cell, 16.67 Å³ per atom, 5.68 g/cm³", "Neighbours: Cs has 12 O at 3.39 Å. Ta1 has 6 O at 2.01 Å [TaO₆ octahedron]. Ta2 has 6 O (3 at 1.92 and 3 at 2.18 Å) [TaO₆ octahedron, uneven bonds, angles 85 to 96°]. Se has 3 O at 1.77 Å [SeO₃ trigonal pyramid]. O1 has 2 Ta at 1.92 and 2.01 Å (175° apart). O2 has 1 Se at 1.77 Å, 1 Ta at 2.18 Å (Se–O–Ta 114°) and 2 Cs at 3.39 Å. The shortest Ta–Ta distance is 3.92 Å.", "Formation energy: −2.391 eV per atom, from bcc Cs (space group Im-3m), bcc Ta (space group Im-3m), trigonal Se (space group P3_121) and O₂ molecules.", "Magnetism: no moments survive from a start with parallel spins.", "Band gap (vdW-DF2): 2.52 eV, direct, at Γ."]}, "run_times": {"this_calculation": ["VASP, vdW-DF2 single point, 2 runs (18 atoms): 1.7 min (36 k-points, spin-polarised, light settings) and 2.4 min (81 k-points) on 32 vCPUs.", "The learned potential PET-OMat, finite-difference Hessian to precondition DFT's relaxation (18 atoms): 9 s on 4 vCPUs (Intel Xeon).", "VASP, vdW-DF2 relaxation (18 atoms, 36 k-points, 4 steps): 5.5 min on 32 vCPUs (Intel Xeon).", "VASP, vdW-DF2 single point with band energies (18 atoms, 36 k-points, bands at 54 k-points): 2.3 min on 32 vCPUs (Intel Xeon).", "Together these used 6.3 vCPU-hours."]}}